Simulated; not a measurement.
{"formula": "SrBAsO5", "space_group": "P3_121", "property": "Seebeck coefficient against doping and temperature", "of": {"carriers": "electrons"}, "method": {"name": "Boltzmann equation at a constant relaxation time, on r²SCAN's bands with spin–orbit coupling", "program": "The DFT code and BoltzTraP2 26.3.1", "known_error": "In our only tests with gaps over 1 eV in r²SCAN, on three oxides and TiCoSb, whose gaps reach 2.2 eV, it fell short of all 14 measured coefficients, typically by a third."}, "notes": ["BoltzTraP2 interpolated the bands from 238 k-points that symmetry leaves distinct, and misses further points near the edges by about 1 meV.", "Each mass is that of one parabolic band with as many electrons and the same conductivity or Seebeck coefficient.", "The values without an axis are for grains of all orientations side by side.", "While one sign of carrier conducts, the coefficient depends on how the relaxation time changes with energy, and not on its length. The second set of values has scattering in proportion to the density of states, which in doped crystals missed measurements by more, nearly always falling short, and sometimes had the wrong sign.", "The highest power factor is sought among the dopings of 10¹⁷ to 10²¹ per cm³ that give the coefficient the carriers' own sign, and leave the Fermi level within 0.5 eV of the gap.", "Doping only moves the Fermi level in the static crystal's bands, which is crude at 10²¹ per cm³. Phonon drag and polarons are left out, and whether the crystal can be so doped or so heated isn't calculated.", "The remaining notes are on the crystal's structure and ground state.", "The gap in r²SCAN is typically 20 to 30% too narrow, by our tests."], "caution": "Some of these results are doubtful; see the notes after them.", "structure": {"cell": {"a": 7.049, "c": 6.962}, "sites": [["Sr", "3a", 0.3933, 0, "1/3"], ["B", "3a", 0.8988, 0, "1/3"], ["As", "3b", 0.4105, 0, "5/6"], ["O", "3b", 0.9685, 0, "5/6"], ["O", "6c", 0.145, 0.6, 0.3284], ["O", "6c", 0.153, 0.3371, 0.0235]], "relaxed_in": "r²SCAN", "starting_structure": "a guess, made by putting other elements into another crystal's structure, and relaxing or resizing it with learned potentials"}, "values": {"net_doping_per_cm3": [1e+18, 1e+19, 1e+20, 1e+21], "seebeck_coefficient_microvolt_per_K": {"300 K": [-412, -220, -73, null], "600 K": [-502, -306, -131, null], "900 K": [-557, -360, -175, null]}, "seebeck_coefficient_with_scattering_by_density_of_states_microvolt_per_K": {"300 K": [-361, -176, -44, null], "600 K": [-451, -256, -89, null], "900 K": [-502, -306, -126, null]}, "seebeck_coefficient_by_axis_microvolt_per_K": {"a": {"300 K": [-412, -220, -73, null], "600 K": [-502, -306, -131, null], "900 K": [-557, -360, -175, null]}, "c": {"300 K": [-412, -220, -72, null], "600 K": [-502, -306, -131, null], "900 K": [-556, -359, -175, null]}}, "conductivity_over_relaxation_time_1e18_per_ohm_m_s": {"300 K": [0.052, 0.52, 4.8, null], "600 K": [0.05, 0.49, 4.7, null], "900 K": [0.047, 0.47, 4.5, null]}, "conductivity_over_relaxation_time_by_axis_1e18_per_ohm_m_s": {"a": {"300 K": [0.054, 0.54, 5.0, null], "600 K": [0.051, 0.51, 4.9, null], "900 K": [0.049, 0.49, 4.7, null]}, "c": {"300 K": [0.048, 0.48, 4.5, null], "600 K": [0.046, 0.46, 4.3, null], "900 K": [0.044, 0.43, 4.2, null]}}, "fermi_level_above_the_conduction_band_bottom_eV": {"300 K": [-0.06, 0.01, 0.14, null], "600 K": [-0.17, -0.05, 0.12, null], "900 K": [-0.31, -0.13, 0.09, null]}, "conductivity_mass_in_electron_masses": {"300 K": [0.54, 0.55, 0.58, null], "600 K": [0.57, 0.57, 0.6, null], "900 K": [0.6, 0.6, 0.62, null]}, "seebeck_mass_in_electron_masses": {"300 K": [0.53, 0.53, 0.54, null], "600 K": [0.54, 0.54, 0.55, null], "900 K": [0.54, 0.54, 0.55, null]}, "highest_power_factor_over_relaxation_time_1e10_W_per_m_K2_s": {"300 K": 3.0, "600 K": 8.1, "900 K": 14}, "doping_at_that_power_factor_per_cm3": {"300 K": 3e+19, "600 K": 9e+19, "900 K": 2e+20}, "seebeck_coefficient_at_that_power_factor_microvolt_per_K": {"300 K": -138, "600 K": -136, "900 K": -138}, "gap_of_these_bands_eV": 4.27}, "ground_state": {"method": "r²SCAN", "program": "dft", "energy_above_hull_meV_per_atom": 0, "magnetic_order": "none"}, "notes_on_the_results": {"notes": ["The bands have a gap of 4.27 eV, against a gap of 4.27 eV without spin–orbit coupling.", "Within 0.3 eV of their bottom, the conduction bands have minima at Γ (one valley).", "A null Seebeck coefficient at one doping is where the Fermi level would lie over 0.5 eV beyond the gap, which wasn't calculated."]}, "run_times": {"this_property": ["r²SCAN+SOC single point with band energies, 3 runs (24 atoms, 48 k-points): from 32 s (bands at 24 k-points) to 2.8 min (bands at 151 k-points) on 16 vCPUs (AMD EPYC), summing to 4.7 min.", "BoltzTraP2, band interpolation and Boltzmann transport (24 atoms, 16 bands, 238 irreducible k-points): 5 s on 4 vCPUs (AMD EPYC).", "BoltzTraP2, band interpolation and search for valleys (24 atoms, 16 bands, 238 irreducible k-points): 2 s on 4 vCPUs (AMD EPYC).", "Together these used 75 vCPU-minutes."]}}